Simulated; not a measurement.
{"material": "amorphous Ta₀.₆La₀.₄O₂.₁ on Si₃Ge", "family": "amorphous insulators on silicon, germanium and other cubic channels", "design": {"channel": "Si3Ge", "host": "Ta", "guest": "La", "share": 0.4, "nitrogen": 0}, "what": "one cell of amorphous Ta₀.₆La₀.₄O₂.₁", "formula": "La12Ta18O63", "method": "Quenched from the melt with the learned potential PET-MAD, which also gave the vibrations, and relaxed with its cell in r²SCAN (our DFT code). The gap with vibrations is from one snapshot, so its difference from the gap at rest is noisy. A gap is at Γ. It passes over one filled level for every 20 anions, and up to as many empty ones that are spread over fewer than ten atoms. The optical permittivity is from r²SCAN in VASP.", "check_against_measurements": {"summary": "This method failed its check, against internal photoemission from one group on 12 channels and photoemission from seven groups on silicon. Between channels, a change in the insulator's conduction edge over the channel's valence edge was 0.68 eV off (root mean square), where 0.5 was allowed and predicting no change gives 0.70. A change of insulator was 0.69 eV off for electrons, against 0.64, and 0.87 for holes, against 0.92. Without silica, both were about twice as far off as predicting no change. Against internal photoemission, the conduction edges of insulators other than silica lay 0.5 eV too low on silicon, on average, and 0.5 eV too high on germanium. Barriers for holes were 0.7 eV too high on average, and Al₂O₃'s and HfO₂'s on silicon 0.9 to 2.3 eV too high. Nine of the alloy channels weren't compared, SiGe among them. The channel's gap, which the barrier for electrons subtracts, is unchecked, as are the density, the permittivity and the bonds.", "properties": {}}, "caveats": ["By our own rule, a cell is partly crystallised if its cations' strongest Bragg peak is over half a perfect crystal's. Glassy ones have 0.15 to 0.4 of it, and some lie between.", "The hybrid's gaps of these glasses can miss those of real films by about 2 eV either way. Silica's is 9.9 eV against a measured 8.9 (Afanas'ev and Stesmans, 2000)."], "quench_ps": 14.4, "partly_crystallised": false, "density_g_cm3": 6.616, "optical_permittivity_zz": 3.796, "gap_ev": {"r2scan": 4.321, "hse06": 5.398, "dielectric_dependent_pbe0": 6.29, "dielectric_dependent_pbe0_with_vibrations": 6.184}, "cations": {"La": {"anions_around": 7.167, "median_bond_angstrom": 2.49}, "Ta": {"anions_around": 5.444, "median_bond_angstrom": 1.955}}, "largest_force_left_ev_angstrom": 0.035, "structure_from_learned_potential": {"lattice_angstrom": [[11.359, 0.0, 0.0], [0.0, 11.359, 0.0], [0.0, 0.0, 11.359]], "sites_fractional": [["O", 0.3469, 0.3655, 0.9718], ["O", 0.7345, 0.5933, 0.6777], ["O", 0.2006, 0.8081, 0.9873], ["Ta", 0.5398, 0.4353, 0.7442], ["O", 0.1709, 0.0271, 0.6108], ["La", 0.0259, 0.1427, 0.215], ["Ta", 0.2305, 0.4284, 0.8522], ["Ta", 0.0536, 0.8402, 0.2305], ["O", 0.5074, 0.2865, 0.8264], ["O", 0.7906, 0.5328, 0.1517], ["O", 0.7702, 0.1416, 0.8554], ["O", 0.8998, 0.2289, 0.036], ["O", 0.0024, 0.7345, 0.3777], ["La", 0.7046, 0.0882, 0.3274], ["Ta", 0.2175, 0.96, 0.4707], ["O", 0.6794, 0.3699, 0.6731], ["O", 0.4266, 0.7704, 0.151], ["O", 0.9505, 0.6197, 0.6257], ["O", 0.0734, 0.9871, 0.8524], ["Ta", 0.9977, 0.9356, 0.7049], ["Ta", 0.127, 0.4214, 0.4319], ["O", 0.621, 0.8032, 0.6423], ["O", 0.1409, 0.1563, 0.0104], ["O", 0.2242, 0.7953, 0.4933], ["O", 0.5134, 0.5634, 0.6239], ["O", 0.1839, 0.301, 0.5187], ["O", 0.7328, 0.4483, 0.4824], ["Ta", 0.8406, 0.8263, 0.3995], ["O", 0.8593, 0.2088, 0.2926], ["O", 0.3173, 0.0142, 0.8753], ["La", 0.2322, 0.387, 0.1511], ["O", 0.6058, 0.9256, 0.8428], ["O", 0.5773, 0.5313, 0.864], ["O", 0.6455, 0.3099, 0.0431], ["O", 0.0706, 0.9585, 0.1104], ["Ta", 0.8133, 0.6839, 0.1079], ["O", 0.1461, 0.534, 0.7532], ["O", 0.1822, 0.2807, 0.7899], ["O", 0.3627, 0.4332, 0.7324], ["O", 0.4468, 0.7992, 0.9238], ["Ta", 0.3614, 0.1068, 0.2372], ["O", 0.4157, 0.2461, 0.1537], ["O", 0.4729, 0.3164, 0.5589], ["O", 0.1041, 0.7792, 0.6987], ["Ta", 0.627, 0.3104, 0.5075], ["La", 0.6871, 0.7199, 0.8383], ["Ta", 0.7487, 0.1756, 0.0114], ["O", 0.2998, 0.5838, 0.1238], ["O", 0.4788, 0.0555, 0.6863], ["O", 0.7339, 0.0468, 0.1092], ["La", 0.7069, 0.0176, 0.682], ["Ta", 0.4418, 0.9345, 0.7924], ["O", 0.9125, 0.94, 0.2909], ["La", 0.0568, 0.6575, 0.8932], ["Ta", 0.4912, 0.2666, 0.9943], ["La", 0.5542, 0.9157, 0.0779], ["O", 0.119, 0.457, 0.9746], ["O", 0.5284, 0.1117, 0.9852], ["Ta", 0.8461, 0.4803, 0.6175], ["O", 0.1592, 0.5796, 0.5115], ["La", 0.9853, 0.221, 0.8326], ["Ta", 0.0578, 0.7126, 0.5458], ["O", 0.9102, 0.3872, 0.7318], ["Ta", 0.1844, 0.0033, 0.9828], ["La", 0.346, 0.6653, 0.3145], ["La", 0.3158, 0.6388, 0.6699], ["Ta", 0.6255, 0.6742, 0.5475], ["O", 0.3039, 0.607, 0.8879], ["O", 0.6348, 0.2919, 0.3442], ["O", 0.3748, 0.8276, 0.6934], ["O", 0.9299, 0.0816, 0.6783], ["La", 0.3236, 0.2095, 0.6497], ["O", 0.678, 0.754, 0.0422], ["O", 0.7395, 0.9338, 0.4675], ["Ta", 0.3338, 0.7134, 0.0188], ["O", 0.9833, 0.7271, 0.1287], ["O", 0.3116, 0.0093, 0.1167], ["O", 0.9653, 0.8677, 0.5424], ["O", 0.6864, 0.1616, 0.5333], ["La", 0.8348, 0.4044, 0.3038], ["O", 0.3451, 0.0444, 0.4088], ["O", 0.9589, 0.4409, 0.4862], ["O", 0.7758, 0.7667, 0.2543], ["O", 0.8647, 0.8681, 0.7649], ["O", 0.2221, 0.1962, 0.2634], ["O", 0.7739, 0.6856, 0.4686], ["O", 0.518, 0.0427, 0.248], ["O", 0.2611, 0.4692, 0.3397], ["O", 0.113, 0.9843, 0.3513], ["O", 0.2034, 0.7914, 0.2481], ["O", 0.8623, 0.6596, 0.9427], ["O", 0.5165, 0.6961, 0.428], ["O", 0.0543, 0.3707, 0.2858]]}, "structure_after_r2scan": {"lattice_angstrom": [[11.546, 0.138, -0.353], [0.138, 11.214, -0.1], [-0.353, -0.1, 11.512]], "sites_fractional": [["O", 0.3501, 0.3641, 0.9697], ["O", 0.7548, 0.5904, 0.6812], ["O", 0.1907, 0.8072, 0.9873], ["Ta", 0.5462, 0.4265, 0.7592], ["O", 0.2125, 0.0531, 0.58], ["La", 0.031, 0.1654, 0.2102], ["Ta", 0.2398, 0.4309, 0.8463], ["Ta", 0.0457, 0.8608, 0.241], ["O", 0.5029, 0.2769, 0.8306], ["O", 0.8152, 0.5218, 0.1426], ["O", 0.7583, 0.1275, 0.8529], ["O", 0.9069, 0.2236, 0.0256], ["O", 0.0033, 0.7419, 0.3871], ["La", 0.7132, 0.0952, 0.323], ["Ta", 0.2217, 0.962, 0.4494], ["O", 0.6661, 0.3499, 0.6823], ["O", 0.4344, 0.7527, 0.1602], ["O", 0.9712, 0.6266, 0.635], ["O", 0.0463, 0.9879, 0.864], ["Ta", 0.9694, 0.9298, 0.7154], ["Ta", 0.1292, 0.4342, 0.4192], ["O", 0.6277, 0.7967, 0.6274], ["O", 0.1392, 0.162, 0.0085], ["O", 0.2179, 0.8047, 0.5196], ["O", 0.5302, 0.5688, 0.6542], ["O", 0.1876, 0.3135, 0.5054], ["O", 0.7339, 0.4485, 0.5014], ["Ta", 0.8336, 0.8159, 0.3966], ["O", 0.8563, 0.2186, 0.2744], ["O", 0.2842, 0.0132, 0.8667], ["La", 0.2352, 0.3902, 0.1437], ["O", 0.5987, 0.9119, 0.8458], ["O", 0.6053, 0.5138, 0.8795], ["O", 0.6374, 0.2779, 0.0436], ["O", 0.0689, 0.9662, 0.1186], ["Ta", 0.8247, 0.6762, 0.1035], ["O", 0.1676, 0.5523, 0.7507], ["O", 0.1844, 0.2874, 0.7803], ["O", 0.3699, 0.4342, 0.7331], ["O", 0.4267, 0.8306, 0.9515], ["Ta", 0.3652, 0.1017, 0.2288], ["O", 0.4154, 0.2426, 0.1468], ["O", 0.4692, 0.3166, 0.5372], ["O", 0.0955, 0.8012, 0.7093], ["Ta", 0.6247, 0.3096, 0.5129], ["La", 0.6869, 0.7113, 0.8352], ["Ta", 0.7586, 0.1645, 0.0071], ["O", 0.2725, 0.5986, 0.1271], ["O", 0.4701, 0.058, 0.6997], ["O", 0.7376, 0.0357, 0.0999], ["La", 0.6792, 0.0112, 0.6809], ["Ta", 0.4347, 0.9464, 0.8146], ["O", 0.9013, 0.9346, 0.2927], ["La", 0.0567, 0.6603, 0.882], ["Ta", 0.4813, 0.245, 0.991], ["La", 0.5638, 0.8997, 0.0909], ["O", 0.1265, 0.4622, 0.958], ["O", 0.4856, 0.0832, 0.9672], ["Ta", 0.8717, 0.4932, 0.6108], ["O", 0.1602, 0.5864, 0.509], ["La", 0.9925, 0.2202, 0.8324], ["Ta", 0.0666, 0.7281, 0.5495], ["O", 0.9243, 0.3886, 0.7211], ["Ta", 0.1753, 0.0021, 0.9818], ["La", 0.3425, 0.6695, 0.3142], ["La", 0.3296, 0.6398, 0.6672], ["Ta", 0.6353, 0.6553, 0.5501], ["O", 0.3304, 0.6076, 0.8982], ["O", 0.6432, 0.3004, 0.3499], ["O", 0.3908, 0.8225, 0.7181], ["O", 0.9247, 0.0845, 0.6795], ["La", 0.3269, 0.2175, 0.6405], ["O", 0.6827, 0.7385, 0.0365], ["O", 0.7281, 0.9258, 0.4483], ["Ta", 0.3297, 0.7162, 0.0237], ["O", 0.9826, 0.7372, 0.1431], ["O", 0.3069, 0.0009, 0.113], ["O", 0.9463, 0.8654, 0.5503], ["O", 0.6773, 0.1535, 0.5288], ["La", 0.8205, 0.412, 0.3099], ["O", 0.3517, 0.0222, 0.3821], ["O", 0.9625, 0.453, 0.473], ["O", 0.7733, 0.7516, 0.2503], ["O", 0.8392, 0.867, 0.7667], ["O", 0.2332, 0.2012, 0.2556], ["O", 0.7767, 0.6742, 0.4678], ["O", 0.5263, 0.0463, 0.2401], ["O", 0.2596, 0.4775, 0.3328], ["O", 0.0925, 0.012, 0.3588], ["O", 0.2013, 0.8259, 0.2917], ["O", 0.8712, 0.661, 0.9423], ["O", 0.5127, 0.6567, 0.4374], ["O", 0.0539, 0.3786, 0.2738]]}, "run_times": ["r²SCAN and HSE06 on the channel's crystal in our DFT code (8 atoms): 120 s on 16 vCPUs (Intel Xeon).", "melt, quench and vibrations of the glass with PET-MAD, 6 runs (93 atoms): 1,301 to 1,402 s each on 4 vCPUs (AMD EPYC).", "r²SCAN relaxation of the glass in our DFT code, 6 runs (93 atoms): 274 to 782 s each on 16 vCPUs (AMD EPYC, Intel Xeon).", "levels of the glass in our DFT code, once with HSE06 and twice with dielectric-dependent PBE0, 6 runs (93 atoms): 253 to 1,895 s each on 16 vCPUs (AMD EPYC, Intel Xeon).", "melt and quench of the insulator on the channel with PET-MAD, 10 runs (209 atoms): 513 to 1,065 s each on 16 vCPUs (AMD EPYC, Intel Xeon).", "r²SCAN relaxation of the stack in our DFT code, 10 runs (209 atoms): 185 to 395 s each on 16 vCPUs (AMD EPYC, Intel Xeon)."]}